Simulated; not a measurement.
{"formula": "GaTeCl", "space_group": "Pnnm", "property": "point defect", "of": {"defect": "Cl vacancy"}, "method": {"name": "HSE06 supercell at one k-point, with the atoms held where r²SCAN+rVV10 left them after a search in PBEsol, and corrected for its size", "program": "VASP 6.6.1, with our DFT code for the band gap and the permittivities, and pydefect 0.10.1 for the correction", "known_error": "Seven anion vacancies' levels were 0.5 eV from measured ones on average."}, "notes": ["Charges from +1 to −1 were calculated, in a supercell of 48 atoms whose images lie 10.0 Å apart. There, at one mean-value k-point, away from Γ, VASP relaxed five defect structures with PBEsol, and then, with r²SCAN+rVV10, the best at each charge that the defect held. A relaxation stops, often at its first step in the second functional, once it is predicted to gain under 4 meV more in the first or 8 meV in the second, and that gain is counted. One that runs out of steps may have up to 50 meV left. The size correction (after Kumagai and Oba) uses a static permittivity of 5.5 to 11.6 by axis.", "Only the nearest neighbours are listed, so longer bonds may be left out.", "The remaining notes are on the crystal's structure and ground state.", "The gap in r²SCAN+rVV10 is typically 20 to 30% too narrow, by our tests.", "With spin–orbit coupling a gap in r²SCAN+rVV10 is usually too narrow, so it needn't be nearer the real one than the gap without."], "caution": "Some of these results are doubtful; see the notes after them.", "structure": {"cell": {"a": 5.847, "b": 14.401, "c": 4.086}, "sites": [["Ga", "4g", 0.0168, 0.1875, 0], ["Te", "4g", 0.2417, 0.3455, 0], ["Cl", "4g", 0.2622, 0.0727, 0]], "relaxed_in": "r²SCAN+rVV10", "starting_structure": "a measured one from the Crystallography Open Database"}, "values": {"host_band_gap_eV": 3.03, "stable_charges": [1, 0, -1], "transition_levels": [{"charges": "+1/0", "above_valence_band_eV": 1.63, "below_conduction_band_eV": 1.4}, {"charges": "0/-1", "above_valence_band_eV": 1.69, "below_conduction_band_eV": 1.34}]}, "ground_state": {"method": "r²SCAN+rVV10", "program": "our DFT code", "energy_above_hull_meV_per_atom": 0, "magnetic_order": "none"}, "notes_on_the_results": {"notes": ["VASP then ran HSE06 on three of the defect's structures and on the perfect cell, with the atoms held. Those are the states that were stable in r²SCAN or might become so, and the hybrid hasn't tested any other charge. The valence-band top is the perfect cell's highest level, moved by r²SCAN's step from its k-point to the true top, and the gap of 3.0 eV is HSE06's by our DFT code. These values leave out spin–orbit coupling, which narrows the ground state's gap by 0.16 eV.", "As the Fermi level rises through the gap, the defect's charge goes from +1 to 0, then −1. (+1/0) lies 1.63 eV above the valence-band top and 1.40 eV below the conduction-band bottom. (0/−1) lies 1.69 eV above the valence-band top and 1.34 eV below the conduction-band bottom.", "Counting from the valence-band top, the study from r²SCAN+rVV10's energies, in the same gap, has (+1/0) at 1.40 eV; (0/−1) at 1.61 eV.", "At a charge of +1, its nearest Ga (at first 2.19 Å away) moves about 0.6 Å outwards. At a charge of 0, with one unpaired electron and 49% of the atoms' spin on one Ga, its nearest Ga (at first 2.19 Å away) moves about 0.25 Å inwards. At a charge of −1, one Ga atom nearby moves 1.0 Å towards the site, and then has 3 Te at 2.95 Å.", "The charge 0 is stable by only 0.03 eV, which is within this method's error, so it may not be stable at all. HSE06 often makes so wide a gap too narrow, by a few tenths of an eV or, in the widest, by over 2 eV, so levels may lie further from one edge or both than is given, and one just inside the true gap may be missed.", "The remaining notes are on the crystal's structure and ground state.", "Learned potentials relaxed some other structures of this formula and put them higher, and DFT didn't calculate them, so one may still be lower."]}, "run_times": {"this_property": ["Our DFT code, r²SCAN single point, 2 runs (12 atoms): 10 s (24 k-points) and 18 s (112 k-points) on 4 vCPUs (AMD EPYC).", "Our DFT code, r²SCAN single point with band energies (12 atoms, 24 k-points, bands at 58 k-points): 9 s on 16 vCPUs (AMD EPYC).", "Our DFT code, r²SCAN single point with band energies, 2 runs (12 atoms, 24 k-points): 8 s (bands at 7 k-points) and 17 s (bands at 27 k-points) on 4 vCPUs (AMD EPYC).", "Our DFT code, HSE06 single point with band energies (12 atoms, 24 k-points, bands at 2 k-points): 72 s on 16 vCPUs (AMD EPYC).", "Our DFT code, r²SCAN single point with band energies (12 atoms, 64 k-points, bands at 4 k-points): 17 s on 4 vCPUs (Intel Xeon).", "Our DFT code, r²SCAN DFPT Γ-point phonons, permittivity and Born charges with their ground state (12 atoms, 48 k-points, 210-point k-mesh for the density and further k-points of its own for the field's response): 1.7 min on 16 vCPUs (AMD EPYC).", "pydefect, finite-size charge corrections, 6 runs: 2 to 3 s each on 4 vCPUs (AMD EPYC), summing to 14 s.", "Its runs, timed or not, include those on the perfect crystal, and the semilocal search for the defect's structures."]}}